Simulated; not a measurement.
{"formula": "Cu2HgGeSe2S2", "space_group": "C2", "property": "dielectric response", "method": {"name": "r²SCAN perturbation theory, at 0 K", "program": "dft", "known_error": "In our tests against measurements, in r²SCAN, electronic permittivities were typically 5% off (81 crystals)."}, "notes": ["The remaining notes are on the crystal's structure and ground state.", "The ground state's two gaps alone don't show whether spin–orbit coupling has inverted the bands.", "r²SCAN puts Cu's and Ag's filled d levels too high, so such a compound's gap is typically 0.6 to 1.1 eV too narrow, and can close."], "caution": "Some of these results are doubtful; see the notes after them.", "values": {"static_permittivity": null, "electronic_permittivity": null, "ionic_permittivity": null, "refractive_index": null, "principal_refractive_indices": null, "birefringence": null, "reflectance_below_the_gap": null, "electronic_polarisability_Å3_per_formula_unit": null, "static_permittivity_tensor": null, "electronic_permittivity_tensor": null, "born_charges_e": null, "infrared_active_frequencies_cm-1": null, "permittivity_that_each_adds": null, "other_optical_frequencies_cm-1": null, "highest_polar_longitudinal_frequency_cm-1": null}, "structure": {"cell": {"a": 12.11, "b": 5.64, "c": 5.656, "beta": 117.1}, "sites": [["Cu", "4c", 0.2505, 0, 0.2803], ["Hg", "2a", 0, 0.5024, 0], ["Ge", "2b", 0, 0.0176, 0.5], ["Se", "4c", 0.1398, 0.7805, 0.8652], ["S", "4c", 0.1323, 0.234, 0.4036]], "relaxed_in": "r²SCAN", "starting_structure": "a calculated one from the Open Quantum Materials Database"}, "ground_state": {"method": "r²SCAN", "program": "dft", "energy_above_hull_meV_per_atom": 19, "magnetic_order": "none"}, "notes_on_the_results": {"notes": ["The k-mesh may be coarse for the vibrations. It wasn't refined further, since a small error in their forces would change the static permittivity by under 4%.", "The numbers that follow are only as calculated, and are too unsure to count as results. In r²SCAN the gap is only 0.06 eV, under our limit of 0.1 eV, below which the response to a field may not be converged.", "Electronic permittivity ε∞, with the ions held: 13.97 along b, and from 13.22 to 16.82 in the plane of a and c, with a mean of 14.67. Well below the gap and above the vibrations, the mean gives a refractive index of 3.830, and the birefringence is 0.465. The least direct gap is only 0.06 eV in r²SCAN, whose gaps are usually too narrow, so the electronic permittivity and the figures that follow from it may be too large. In our tests r²SCAN's ε∞ was 7% above measurement in GaAs, but 29% in Cu₂O, whose band edge has d states.", "Born charges in e, as means over directions: Cu +1.02 (principal values +0.73, +1.11 and +1.21), Hg +2.89 (principal values +2.36, +3.15 and +3.16), Ge +2.81, Se −1.80 (principal values −2.79, −1.63 and −0.99), S −2.07 (principal values −3.33, −1.79 and −1.10).", "Static permittivity, with the ions free and the cell held: 20.2 along b, and from 17.7 to 21.6 in the plane of a and c, with a mean of 19.8. Of the 5.15 that the ions add to the mean permittivity, 0.54 comes from the vibration at 40 cm⁻¹ (kinetic energy 49% Hg, 29% Cu and 16% Se), 0.54 from that at 40 cm⁻¹ (48% Hg, 30% Cu and 17% Se) and 0.43 from that at 250 cm⁻¹ (85% S). The polar vibrations' mean frequency, weighted by what each adds and taken over inverse squares, is 73 cm⁻¹.", "Optical vibrations at Γ, without the longitudinal shift, run from 40 to 352 cm⁻¹, and number 21. The lowest optical vibration's kinetic energy is 49% Hg, 29% Cu and 16% Se, and the highest one's 71% S and 28% Ge. With the field that a long polar wave brings, the highest frequency in any direction is 363 cm⁻¹.", "Spin–orbit coupling may invert the bands, and these values, which leave it out, could then be far off."]}, "run_times": {"this_property": ["r²SCAN DFPT Γ-point phonons, permittivity and Born charges with their ground state (8 atoms, 240 k-points, 1,200-point k-mesh for the density and further k-points of its own for the field's response): 3.0 min on 16 vCPUs (AMD EPYC)."]}}